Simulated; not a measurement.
{"property": "binding of a point defect to a dislocation", "host": "GaSb", "host_structure": "zinc-blende", "dislocation": "30° Shockley partial", "burgers_vector": "1/6⟨112⟩, 2.50 Å long", "line": "⟨110⟩", "glide_plane": "{111}", "core": "Ga core", "form": "glide set, with its core atoms paired along the line", "defect": "Sb vacancy", "series": ["Substitutes for Sb, and its vacancy, at the 30° Shockley partial (Ga core) in GaSb, by defect", "Sb vacancy at the dislocations of GaSb, by dislocation"], "definition": "The defect's energy in the perfect crystal less that at its best place found at the core, each over the same cell without it, so that a positive value means attraction. The defect is defined by the atoms added and removed, and may take any shape. The main value has the Fermi level at the middle of each method's own gap, and on each side the charge that HSE06 makes stable there, among those found. The cores' own bands keep their filling.", "cell": "A periodic cell of 576 atoms, 17.3 Å long along the line, has two straight dislocations of opposite sign, joined by a ribbon of intrinsic stacking fault. Each lies 21 Å from the nearest other, and the cell was strained to cancel its mean stress, except along the line. The two cores are chemically unlike, and can carry opposite charges, which shifts each one's electrostatic potential. One dislocation takes the defect.", "method": "Plane-wave PAW DFT in our DFT code, at 0 K, with no vibrations or spin–orbit coupling. Every run has a cutoff of 330 eV (the middle of its fade, and below the program's default for many elements), with our DFT code's larger frozen core for Sb, and Gaussian smearing of 0.01 eV. r²SCAN relaxed the structures, at its own lattice. The values in HSE06 and a dielectric-dependent r²SCAN hybrid (6.4% exact exchange, which is 1/ε∞ in r²SCAN) are single points on those. Each supercell's energy follows our DFT code's search for lower electronic states, magnetic ones included. The reference is a perfect supercell of 576 atoms with the same length along the line. Forces are under 0.02 eV/Å, at the k-point (¼, ¼, ¼). Charged cells have Kumagai and Oba's correction, with r²SCAN's static permittivity (a mean of 16.8), and the two cells are aligned by the potential at the atoms farthest from the cores. A charge counts only where our own test finds its carriers bound to the defect, and not spread through the cell or along a core. A carrier that only a hybrid's own relaxation would trap is missed.", "search": "At the core the learned potential PET-MAD made 68 relaxations, from unlike sites and from random leaps. At each charge of the main search another learned potential relaxed 48 starts. In 160 more in all, a neighbour had filled the vacancy. DFT relaxed 42 structures: the lowest of those and some sites picked for their strain or bonding, and at other charges its own lowest and some with a bond opened. The perfect crystal was searched likewise, with 31 in DFT.", "known_errors": "This kind of calculation missed its small check against measurements. In Si, r²SCAN binds neutral O 44% and neutral B 90% more strongly than measured, and neutral Au 53% more weakly, though measurements average over sites. A weaker check of sites, mostly against images of nitride alloys, passed with 9 of 10: in eight cases in GaN, AlN and diamond (four from one experiment) r²SCAN puts the solute on the observed side of the core, as its size alone would, and in GaN it picks the dislocation that gathers more Al, but not the one that gathers more Mg. Binding energies in other hosts, and the charge levels, are unchecked. In 15 repeats, a cell with 1.8 times the atoms changed r²SCAN's binding by 0.025 eV (3%) on average, and by up to 0.08 eV (20%) for a charged dopant in GaAs. In 5, a longer line changed it by 0.016 eV (1%) on average. In 29 random cases, two searches from different seeds, one twice as wide and neither with exchanges of atoms, gave main values within 0.05 eV in 25. For a vacancy and an interstitial in SiC they differed by 0.6 and 0.7 eV (19 and 66%). In 6 cases the energy at some charge differed by over 0.1 eV, so the other charges and the levels are less sure. On 67 bindings in 14 semiconductors, r²SCAN in VASP differed by 0.024 eV (2%) on average, and at most by 0.18 eV (43%), for Cu in InP. That leaves out five in which VASP ended in another spin state, and those in which it gave no value. In 58 tests of r²SCAN, PBEsol and RPBE on small cells, these settings gave forces within 0.5% of those at 600 eV with the default cores.", "doubts": ["A charged defect's binding here includes the electrostatic potential of a charged line, which depends on the distance to the other core, and in a real crystal on its screening.", "Some of these results are doubtful; see the notes after them."], "charge": {"at_the_core": -1, "in_the_perfect_crystal": -3}, "binding_energy_eV": {"r²SCAN": 1.02, "HSE06": 1.16, "dielectric-dependent r²SCAN hybrid": 1.07}, "agreement": "All find attraction. They span 0.14 eV, or 13% of their mean size.", "by_charge": {"+3": {"r²SCAN at the core": "leaves holes in a band", "r²SCAN in the perfect crystal": "4 Ga at 3.20 Å from the defect's middle, 0.0 μB, and metastable, as freeing carriers to a band gains 0.62 eV"}, "+2": {"r²SCAN at the core": "not calculated", "r²SCAN in the perfect crystal": "4 Ga at 2.55–3.08 Å from the defect's middle, 1.0 μB, and metastable, as freeing carriers to a band gains 0.44 eV"}, "+1": {"r²SCAN at the core": "2 Ga at 1.92–2.14 Å from the defect's middle, 0.0 μB, and metastable, as freeing carriers to a band gains 0.23 eV", "r²SCAN in the perfect crystal": "2 Ga at 2.06–2.09 Å from the defect's middle, 0.0 μB"}, "0": {"r²SCAN at the core": "2 Sb at 2.08–2.29 Å from the defect's middle, 1.0 μB", "r²SCAN in the perfect crystal": "3 Ga at 1.54–2.30 Å from the defect's middle, 1.0 μB, and metastable, as freeing carriers to a band gains 0.28 eV"}, "−1": {"r²SCAN at the core": "2 Sb at 2.05–2.31 Å from the defect's middle, 0.0 μB", "r²SCAN in the perfect crystal": "3 Sb at 2.31–2.35 Å from the defect's middle, 0.0 μB", "binding_eV": {"r²SCAN": 1.01, "HSE06": 1.38}}, "−2": {"r²SCAN at the core": "3 Sb + 1 Ga at 2.39–2.76 Å from the defect's middle, 1.0 μB, and metastable, as freeing carriers to a band gains 0.42 eV", "r²SCAN in the perfect crystal": "3 Sb at 2.31–2.36 Å from the defect's middle, 1.0 μB"}, "−3": {"r²SCAN at the core": "3 Sb + 1 Ga at 2.36–2.68 Å from the defect's middle, 0.0 μB, and metastable, as freeing carriers to a band gains 0.34 eV", "r²SCAN in the perfect crystal": "3 Sb at 2.31–2.32 Å from the defect's middle, 0.0 μB"}}, "charge_levels": {"about": "Transitions between the charges that count, in eV above the perfect crystal's valence edge, so with no shallow, hydrogen-like ones. HSE06 has only the charges that r²SCAN makes stable in or near its gap, at the core or in the crystal. The core's are given only within the window in which the clean core stays neutral, as judged by the clean array's bands and by opening a bond to trap two carriers.", "r²SCAN": {"crystal's_gap": 0.42, "in_the_perfect_crystal": {"+1/−1": 0.01, "−1/−2": 0.16, "−2/−3": 0.27}, "window": [0.09, 0.36], "at_the_core": "none found", "binding_eV_with_the_Fermi_level_at_the_window's_ends": [1.03, 0.72]}, "HSE06": {"crystal's_gap": 0.78, "in_the_perfect_crystal": {"+1/−2": 0.33, "−2/−3": 0.36}, "window": [0.1, 0.69], "at_the_core": {"+1/0": 0.18, "0/−1": 0.18}, "binding_eV_with_the_Fermi_level_at_the_window's_ends": [0.95, 0.56]}}, "by_place": {"about": "r²SCAN's binding at each unlike place that it relaxed, with the charge +1 there and in the perfect crystal. It leaves out 3 where the defect didn't hold that charge or the other dislocation changed, which may be lower.", "columns": ["x from the core's middle (Å)", "y", "the clean site's volume (% over the crystal's)", "nearest atoms", "binding (eV)"], "rows": [[2.4, -0.5, 1.1, "2 Ga at 1.92–2.14 Å from the defect's middle", 0.88], [0.1, 3.1, 0.5, "3 Ga at 2.00–2.70 Å from the defect's middle", 0.87], [2.4, -0.6, 1.1, "2 Ga at 2.08–2.14 Å from the defect's middle", 0.85], [2.4, -0.6, 1.1, "3 Ga at 2.14–2.64 Å from the defect's middle", 0.82], [-2.0, -0.5, 9.3, "2 Ga at 2.24–2.29 Å from the defect's middle", 0.78], [-0.5, -4.0, 3.8, "2 Ga at 2.01–2.26 Å from the defect's middle", 0.6], [9.5, -11.2, 0.1, "2 Ga at 2.08 Å from the defect's middle", 0.03, "between the dislocations"]]}, "structures_in_r²SCAN": {"about": "Of the main states. Atoms are given in Å from the middle of the defect, with z along the line, and at the core y normal to {111}. The crystal's nearest neighbours are 2.66 Å apart.", "clean_core": {"period_ang": 8.67, "in_8.67_ang_of_line": {"rings_of_3_4_5_or_7_atoms": {"5": 3}, "atoms_without_their_four_usual_neighbours": {"Ga bonded to 1 Ga and 3 Sb": 2}}, "shortest_and_longest_bonds_ang": {"Ga–Sb": [2.61, 2.76], "Ga–Ga": [2.51, 2.51]}, "least_and_greatest_bond_angle_deg": [87, 130]}, "at_the_core": {"ang_from_the_core's_middle": 0.6, "side": "the extra half-plane's (compressed)", "nearest_atoms": "2 Sb at 2.05–2.31 Å from the defect's middle", "moment_added_to_the_cell_muB": 0.0, "charge_correction_eV": 0.03, "shape": "An atom of the other element has filled the vacancy, which leaves an antisite and a vacancy of that element.", "atoms": ["Sb -1.75 -1.01 -0.35", "Sb 0.18 2.09 -0.96", "Ga 2.42 -1.15 -1.44", "Ga 3.32 -0.16 0.63", "Ga 0.01 -0.01 3.40", "Ga -1.09 3.25 1.09", "Ga -3.42 -0.31 1.55", "Sb 2.28 -1.15 2.90", "Ga -3.18 -0.26 -2.53", "Ga -1.96 -3.65 -0.12", "Sb 0.04 2.58 3.42", "Ga 2.45 3.37 -1.13", "Ga 1.84 -3.55 -1.81", "Ga -1.05 3.27 -2.95", "Sb -3.57 2.36 1.48", "Sb 3.71 2.46 1.01", "Sb -2.26 -1.17 3.88"]}, "in_the_perfect_crystal": {"nearest_atoms": "3 Sb at 2.31–2.32 Å from the defect's middle", "moment_added_to_the_cell_muB": 0.0, "charge_correction_eV": 0.34, "shape": "An atom of the other element has filled the vacancy, which leaves an antisite and a vacancy of that element.", "atoms": ["Sb 1.05 -0.80 1.90", "Sb 1.05 -0.80 -1.90", "Sb -0.06 2.32 0.00", "Ga -2.81 -0.99 0.00", "Ga -3.60 0.00 -2.08", "Ga -3.60 0.00 2.08", "Ga -2.40 -3.40 0.00", "Ga 2.33 3.47 0.00", "Ga 3.58 -0.06 -2.16", "Ga 3.58 -0.06 2.16", "Ga -1.18 3.52 -2.06", "Ga 0.09 -0.06 -4.24", "Ga 0.09 -0.06 4.24", "Ga -1.18 3.52 2.06", "Ga 1.27 -3.41 2.19", "Ga 1.27 -3.41 -2.19"]}}, "notes_on_the_results": {"doubts": ["Our DFT code warned of gap_may_close in HSE06 and the dielectric-dependent r²SCAN hybrid."]}, "run_times": ["r²SCAN relaxation of the host alone in the dipole's cell, with a search for lower electronic states, in our DFT code (576 atoms): 65 s on one H100.", "a search of a defect's sites and shapes, with the learned potential PET-MAD, 2 runs (576 atoms): 175 to 341 s each on 16 vCPUs (AMD EPYC, Intel Xeon).", "r²SCAN relaxation of the defect in the dipole's cell, with a search for lower electronic states, in our DFT code, 42 runs (575 atoms): 60 to 201 s each on one H100.", "relaxations with a learned potential, and not DFT, 23 runs (575 atoms): 3 to 15 s each on one shared H100.", "HSE06 single point of the defect in the dipole's cell, with a search for lower electronic states, in our DFT code, 5 runs (575 atoms): 131 to 161 s each on one H100.", "HSE06 single point of the host alone in the dipole's cell, with a search for lower electronic states, in our DFT code (576 atoms): 136 s on one H100.", "r²SCAN relaxation of carriers that the clean core traps, in the dipole's cell, with a search for lower electronic states, in our DFT code, 2 runs (576 atoms): 66 to 72 s each on one H100.", "HSE06 single point of carriers that the clean core traps, in the dipole's cell, with a search for lower electronic states, in our DFT code (576 atoms): 133 s on one H100.", "dielectric-dependent r²SCAN hybrid single point of the defect in the dipole's cell, with a search for lower electronic states, in our DFT code (575 atoms): 164 s on one H100.", "dielectric-dependent r²SCAN hybrid single point of the host alone in the dipole's cell, with a search for lower electronic states, in our DFT code (576 atoms): 178 s on one H100.", "r²SCAN relaxation of the host alone in the perfect supercell, with a search for lower electronic states, in our DFT code (576 atoms): 57 s on one H100.", "r²SCAN relaxation of the defect in the perfect supercell, with a search for lower electronic states, in our DFT code, 31 runs (575 atoms): 57 to 207 s each on one H100.", "HSE06 single point of the defect in the perfect supercell, with a search for lower electronic states, in our DFT code, 5 runs (575 atoms): 133 to 1,211 s each on one H100.", "HSE06 single point of the host alone in the perfect supercell, with a search for lower electronic states, in our DFT code (576 atoms): 136 s on one H100.", "dielectric-dependent r²SCAN hybrid single point of the defect in the perfect supercell, with a search for lower electronic states, in our DFT code (575 atoms): 178 s on one H100.", "dielectric-dependent r²SCAN hybrid single point of the host alone in the perfect supercell, with a search for lower electronic states, in our DFT code (576 atoms): 161 s on one H100."]}